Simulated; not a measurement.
{"material": "amorphous Ge₄₈Se₃₂Te₂₀", "family": "selector and phase-change alloys", "design": {"base": "Ge", "second": "Te", "second_percent": 20, "third": "Se", "third_percent": 32, "fourth": null, "fourth_percent": 0}, "nominal_atomic_percent": {"Ge": 48.0, "Se": 32.0, "Te": 20.0}, "method": "One cell of this glass, which learned potentials quenched from the melt and DFT then relaxed. One cell's values scatter about the glass's. The melts were cooled under a load, which was chosen to bring six trial glasses near their measured densities. So fast a quench leaves more disorder than a real glass has, and the composition may really crystallise or unmix. VASP then calculated the cells in r²SCAN+rVV10 at one k-point, without spin. A cell counts as relaxed if no force is over 0.15 eV/Å. A learned potential proposes how the ions follow a strain or a field, and directions in which it slides are pinned. That can leave one cell's modulus a fifth too high. The moduli are Voigt's averages, an upper bound. Neighbours are counted within 0.4 Å of the sum of their covalent radii but not across four-membered rings, and their means are over the atoms. The mean bond length averages each kind of bond's median. The formation energy is from the elements' crystals and molecules, whose runs had their own cutoff and k-meshes, with no correction. The electrons' responses are plain r²SCAN's. The spectrum is of independent electrons on a finer mesh, with the empty bands raised by HSE06's shift. Tauc's line is fitted where α is 100,000 to 400,000 per cm. The index is at 1550 nm, from that spectrum alone. The index leaves out the defects' absorption, below the Tauc gap or under 0.25 eV in r²SCAN. A nearly gapless cell's index can be a fifth from the others'.", "check_against_measurements": {"summary": "Against measurements on chalcogenide films and glasses, this method's mean error, and its root-mean-square error in a change, were: density 3% low and 4% (32 cases, and 1 with no value); Young's modulus 14% low and 20% (32 cases); index 7% high and 11% (18 cases); dielectric constant κ 4% high and 24% (8 cases, and 2 with no value); Tauc gap 22% low and 29% (27 cases). Over amorphous materials of all sorts, they were 1% high and 2% for 50 bond lengths, and 1% high and 13% for 53 coordination numbers. Between like materials the Tauc gap did no better than predicting no change. There were too few cases to judge dielectric constant κ. No formation energy or thermal conductivity was compared.", "properties": {"density": {"bar": "met", "least_change_taken_as_resolved": "10%"}, "Young's modulus": {"bar": "missed, with an error in a change of 20%, against a bar of 13% and 44% for predicting no change", "least_change_taken_as_resolved": "22%"}, "refractive index": {"bar": "missed, with an error in a change of 11%, against a bar of 3.5% and 22% for predicting no change", "least_change_taken_as_resolved": "13%"}, "mean bond length": {"bar": "missed, with an error in a change of 2.7% among films, against a bar of 2% and 22% for predicting no change", "least_change_taken_as_resolved": "4%"}, "mean coordination number": {"bar": "missed, with an error in a change of 13% (15% among films), against a bar of 10% and 69% for predicting no change", "least_change_taken_as_resolved": "17%"}}, "failed": {"Tauc gap, between like materials": "an error in a change of 29%, against a bar of 9% and 24% for predicting no change"}}, "atoms_in_the_cell": {"Ge": 48, "Se": 32, "Te": 20}, "density_g_per_cm3": 5.127, "youngs_modulus_gpa": 31.347, "mean_coordination": 2.88, "mean_bond_length_angstrom": 2.56, "formation_energy_ev_per_atom": -0.063, "static_dielectric_constant": 26.288, "refractive_index": 4.1, "tauc_gap_ev": 0.664, "bulk_modulus_gpa": 22.241, "shear_modulus_gpa": 12.389, "electronic_dielectric_constant": 13.299, "hse06_gap_between_levels_at_gamma_ev": 0.879, "failures": [], "structure_from_the_learned_potential": {"cubic_cell_side_angstrom": 14.053, "positions_angstrom": {"Ge": [[9.096, 2.598, 9.516], [14.022, 4.666, 3.322], [2.951, 8.234, 7.274], [12.915, 13.488, 4.879], [5.899, 11.268, 6.52], [13.944, 2.01, 0.22], [6.262, 13.768, 6.577], [9.159, 4.207, 3.213], [1.368, 13.134, 11.359], [7.971, 10.049, 7.315], [0.671, 12.819, 13.789], [3.8, 13.372, 8.928], [7.714, 8.904, 9.657], [4.294, 8.262, 3.916], [5.278, 6.105, 5.072], [6.013, 11.225, 2.213], [11.52, 7.931, 13.454], [3.263, 1.836, 11.846], [7.596, 1.487, 5.431], [2.265, 10.724, 1.325], [13.439, 13.101, 8.526], [9.441, 12.283, 10.07], [13.971, 7.144, 8.682], [8.62, 12.601, 1.147], [0.076, 3.448, 12.178], [8.59, 6.355, 6.17], [1.561, 1.522, 3.569], [5.233, 6.058, 11.207], [13.332, 9.877, 2.613], [8.145, 6.309, 0.612], [5.564, 1.253, 0.518], [7.532, 2.307, 3.069], [2.012, 4.086, 6.125], [10.042, 1.758, 5.734], [6.159, 2.576, 9.551], [2.339, 7.732, 13.696], [4.034, 10.543, 4.934], [8.883, 6.687, 10.171], [10.723, 11.151, 0.41], [2.967, 5.137, 9.916], [11.142, 6.962, 11.208], [9.555, 8.882, 3.206], [12.045, 6.313, 1.13], [11.574, 0.621, 11.198], [12.337, 4.756, 10.954], [3.968, 2.567, 6.664], [5.771, 8.87, 13.416], [0.219, 10.119, 5.111]], "Se": [[6.01, 8.844, 2.251], [3.501, 9.985, 13.282], [2.397, 4.096, 3.664], [9.414, 8.709, 0.238], [5.562, 2.555, 12.423], [9.538, 5.33, 8.366], [4.07, 0.348, 5.786], [13.371, 2.32, 2.547], [6.533, 11.919, 0.034], [8.455, 10.486, 11.29], [9.083, 12.202, 7.738], [2.165, 4.548, 12.298], [2.11, 11.228, 6.128], [4.793, 11.03, 8.578], [5.582, 3.208, 2.179], [10.722, 0.11, 4.152], [3.656, 5.784, 6.982], [3.63, 2.484, 9.118], [7.526, 5.297, 11.552], [8.014, 6.297, 3.165], [10.724, 3.96, 4.987], [2.039, 0.91, 0.216], [0.161, 5.439, 0.923], [3.885, 12.021, 2.914], [6.458, 7.504, 6.73], [1.28, 11.758, 9.413], [5.485, 8.44, 10.549], [6.365, 0.14, 8.962], [3.776, 13.305, 11.499], [10.548, 3.265, 11.464], [11.103, 10.989, 2.844], [8.941, 0.244, 11.256]], "Te": [[0.211, 1.354, 6.004], [0.352, 1.45, 10.379], [12.028, 8.632, 9.481], [11.831, 7.347, 3.481], [0.254, 12.645, 2.84], [2.102, 8.174, 2.444], [13.425, 9.676, 13.628], [12.232, 14.049, 13.83], [11.996, 11.971, 10.554], [12.436, 11.459, 6.535], [10.283, 4.358, 0.807], [2.057, 7.992, 9.904], [7.851, 12.223, 3.686], [8.384, 1.188, 0.809], [4.762, 6.324, 13.852], [6.506, 3.525, 6.668], [9.931, 8.766, 6.095], [11.122, 1.515, 8.078], [0.456, 7.591, 6.158], [13.527, 4.58, 8.629]]}}, "structure_relaxed_by_dft": {"cubic_cell_side_angstrom": 14.051, "positions_angstrom": {"Ge": [[9.039, 3.188, 9.252], [0.128, 4.772, 3.352], [3.057, 8.246, 7.432], [12.949, 13.513, 5.098], [5.927, 11.251, 6.561], [13.944, 1.954, 0.316], [6.311, 13.758, 6.582], [9.205, 4.191, 3.233], [1.344, 13.148, 11.419], [8.022, 10.096, 7.371], [0.573, 12.727, 13.824], [3.672, 13.275, 8.835], [7.738, 8.87, 9.628], [4.233, 8.253, 3.891], [5.177, 6.078, 5.049], [6.0, 11.133, 2.167], [11.586, 7.922, 13.446], [3.309, 1.818, 11.744], [7.661, 1.472, 5.432], [2.294, 10.757, 1.188], [13.272, 13.042, 8.668], [9.31, 12.24, 10.236], [14.044, 7.154, 8.74], [8.609, 12.533, 1.032], [0.058, 3.389, 12.317], [8.512, 6.398, 6.063], [1.481, 1.331, 3.557], [5.195, 5.902, 11.128], [13.356, 9.73, 2.579], [8.144, 6.364, 0.628], [5.581, 1.278, 0.483], [7.574, 2.292, 3.053], [2.053, 4.086, 5.941], [10.09, 1.781, 5.786], [6.093, 2.631, 9.477], [2.271, 7.74, 13.554], [4.088, 10.534, 4.915], [8.948, 6.724, 10.204], [10.759, 11.145, 0.329], [2.797, 5.02, 9.912], [11.228, 6.933, 11.22], [9.522, 9.063, 3.191], [12.055, 6.309, 1.146], [11.284, 0.631, 11.241], [12.373, 4.68, 11.017], [3.981, 2.555, 6.577], [5.768, 8.782, 13.18], [0.283, 10.106, 5.127]], "Se": [[5.963, 8.745, 2.208], [3.505, 9.969, 13.146], [2.552, 4.285, 3.554], [9.444, 8.727, 0.149], [5.608, 2.568, 12.338], [9.764, 5.496, 8.306], [4.165, 0.362, 5.667], [13.381, 2.388, 2.613], [6.463, 11.905, 0.005], [8.202, 10.468, 11.325], [9.107, 12.224, 7.867], [2.123, 4.535, 12.361], [2.195, 11.113, 6.236], [4.854, 11.004, 8.655], [5.645, 3.243, 2.155], [10.757, 0.068, 4.295], [3.641, 5.734, 7.018], [3.48, 2.48, 9.023], [7.541, 5.273, 11.466], [8.1, 6.321, 3.184], [10.781, 3.973, 5.002], [2.007, 0.797, 0.301], [0.176, 5.49, 0.923], [3.902, 11.994, 2.906], [6.411, 7.528, 6.682], [1.17, 11.747, 9.486], [5.487, 8.282, 10.438], [6.266, 0.168, 8.949], [3.775, 13.318, 11.412], [10.418, 3.339, 11.371], [11.192, 11.08, 2.747], [8.754, 0.107, 11.49]], "Te": [[0.175, 1.525, 6.069], [0.295, 1.431, 10.47], [12.074, 8.65, 9.45], [11.847, 7.455, 3.476], [0.367, 12.779, 3.09], [2.071, 8.209, 2.369], [13.508, 9.66, 13.539], [12.158, 0.056, 13.881], [11.852, 11.923, 10.762], [12.46, 11.324, 6.599], [10.263, 4.383, 0.779], [2.09, 7.99, 10.062], [7.92, 12.06, 3.606], [8.402, 1.155, 0.787], [4.747, 6.281, 13.796], [6.523, 3.535, 6.615], [9.907, 8.787, 6.037], [11.035, 1.635, 8.161], [0.569, 7.589, 6.21], [13.737, 4.545, 8.749]]}}, "run_times": ["melt and quench on a learned NEP in LAMMPS, and an anneal on PET-MAD-S 1.6, 6 runs (100 atoms): 723 to 1,436 s each on 4 vCPUs (AMD EPYC, Intel Xeon).", "r²SCAN+rVV10 relaxation in VASP, 6 runs (100 atoms): 403 to 737 s each on 16 vCPUs (AMD EPYC, Intel Xeon).", "r²SCAN response to a field in VASP, 3 runs (100 atoms): 1,287 to 2,384 s each on 16 vCPUs (AMD EPYC, Intel Xeon).", "r²SCAN+rVV10 force constants in VASP, 3 runs (100 atoms): 403 to 696 s each on 16 vCPUs (AMD EPYC).", "r²SCAN+rVV10 elastic constants in VASP, 6 runs (100 atoms): 512 to 1,371 s each on 16 vCPUs (AMD EPYC, Intel Xeon).", "HSE06 levels in VASP, 4 runs (100 atoms): 160 to 201 s each on 16 vCPUs (AMD EPYC, Intel Xeon).", "r²SCAN optical spectrum in VASP, 4 runs (100 atoms): 349 to 595 s each on 16 vCPUs (AMD EPYC, Intel Xeon).", "r²SCAN response to a field in VASP, with no result: 128 s on 16 vCPUs (Intel Xeon)."]}